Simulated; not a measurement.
{"formula": "NaCu2(SO4)2(OH)·H2O", "space_group": "Cm", "property": "refractive index and optical absorption", "method": {"name": "r²SCAN by independent particles, moved to HSE06's gap, without excitons, local fields, phonons or spin–orbit coupling", "program": "dft", "known_error": "We have no test on magnets, and in our tests on 54 other crystals with direct gaps over 1.2 eV, it missed the refractive index measured below the gap by 3% on average."}, "notes": ["The onsets share the error of HSE06's gap. In our tests on nine magnetic oxides of copper, HSE06's gap was always wider than the measured one, by 1.4 eV on average.", "Coordinates of k are in the reciprocal axes of the conventional cell.", "The remaining notes are on the crystal's structure and ground state.", "r²SCAN can choose the wrong magnetic order, or give one to a crystal that really has none."], "caution": "Some of these results are doubtful; see the notes after them.", "structure": {"cell": {"a": 8.845, "b": 6.161, "c": 7.554, "beta": 119.71}, "sites": [["Na", "2a", 0.0001, 0, 0], ["Cu", "4b", 0.2481, 0.2476, 0.501], ["H", "2a", 0.2068, 0, 0.7203], ["H", "2a", 0.7878, 0, 0.2732], ["H", "2a", 0.9815, 0, 0.4896], ["S", "2a", 0.4094, 0, 0.1962], ["S", "2a", 0.5895, 0, 0.8038], ["O", "2a", 0.1551, 0, 0.5712], ["O", "2a", 0.2862, 0, 0.9788], ["O", "2a", 0.3128, 0, 0.3097], ["O", "2a", 0.6879, 0, 0.6923], ["O", "2a", 0.7119, 0, 0.0217], ["O", "2a", 0.8402, 0, 0.4235], ["O", "4b", 0.022, 0.3014, 0.2505], ["O", "4b", 0.4771, 0.1986, 0.7486]], "relaxed_in": "r²SCAN", "starting_structure": "a calculated one from the Alexandria database"}, "values": {"refractive_index_at_long_wavelengths": 1.67, "electronic_permittivity": 2.78, "refractive_index_at_589_nm": 1.69, "refractive_index_at_589_nm_by_polarisation": {"at 25° from c": 1.63, "along b": 1.67, "at 55° from a": 1.76}, "birefringence_at_long_wavelengths": 0.112, "birefringence_at_589_nm": 0.127, "abbe_number": 43, "onset_of_direct_absorption_at_1_per_μm_eV": 4.27, "onset_above_band_gap_eV": 0.06, "onset_of_direct_absorption_at_10_per_μm_eV": 4.68, "direct_absorption_at_589_nm_per_μm": 0, "efficiency_of_an_ideal_solar_cell_0.5_μm_thick_by_direct_absorption_percent": 0.0}, "measured": ["Measured on NaCu2(SO4)2(OH)(H2O) (natrochalcite, C2/m): refractive index 1.656 (at 589 nm).", "Measured on NaCu2(SO4)2(OH)(H2O) (natrochalcite, C2/m): refractive index 1.655 (at 589 nm)."], "ground_state": {"method": "r²SCAN", "program": "dft", "energy_above_hull_meV_per_atom": 0, "magnetic_order": "antiferromagnetic"}, "notes_on_the_results": {"notes": ["Every transition is moved up by 2.67 eV, which makes the least direct gap 4.27 eV, as in HSE06. The band gap in HSE06 is 4.21 eV, and without phonons nothing is absorbed between the two.", "The transition across r²SCAN's least direct gap, at the zone-boundary point k = (0, 0, 0.5), is forbidden or nearly so: its Kane energy 2|p|²/m is under 0.01 eV. No transition at that point up to 3.0 eV higher has a mean Kane energy of 1 eV.", "The polarisations' onsets lie close together: their spread, from where one reaches 1 per μm to where all do, is 0.05 eV.", "Up to 11 eV, the mean ε₂, smoothed by 0.1 eV, has peaks of 0.77 at 4.7 eV, 2.2 at 5.8 eV, 0.62 at 8.2 eV and 0.48 at 8.9 eV.", "The shift exceeds the gap that it corrects, so the strength of the absorption near the edge is uncertain. Where that absorption is strong, the index is uncertain too, even at long wavelengths. In a magnet one shift for all transitions is crude, and those within an ion's own shell, which colour many such crystals, are missing. Local fields, which are strong in a molecule or a molecular ion, would lower the index most along its bonds, and can halve the birefringence.", "The remaining notes are on the crystal's structure and ground state.", "Without a U, the gap in r²SCAN of a compound with moments on an open d shell can be several times too narrow."]}, "run_times": {"this_property": ["HSE06 single point with band energies (18 atoms, 45 k-points, bands at 7 k-points, spin-polarised): 71 s on 16 vCPUs (Intel Xeon).", "r²SCAN single point with independent-particle optics (18 atoms, 245 k-points, 105 bands, k·p interpolation between the k-points, spin-polarised): 2.8 min on 16 vCPUs (Intel Xeon).", "r²SCAN single point with independent-particle optics (18 atoms, 245 k-points, 1 k-point for the optics, 24 empty bands, spin-polarised): 2.3 min on 16 vCPUs (Intel Xeon).", "Together these used 1.7 vCPU-hours."]}}